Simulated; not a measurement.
{"formula": "CsFeI3", "space_group": "C2/c", "property": "altermagnetism and spin splitting", "method": {"name": "r²SCAN+U+rVV10 (U = 2.5 eV on Fe)", "program": "dft", "known_error": "Its classing of a given order agreed with a second analysis for all 137 antiferromagnets in our tests, so it is as sure as the calculated order and structure."}, "notes": ["These values belong to the calculated collinear order, which may well not be the real one, and another order would have others.", "The values leave out spin–orbit coupling.", "The remaining notes are on the crystal's structure and ground state.", "In our tests on five chlorides and bromides, the gap in r²SCAN with a U was up to 1.5 eV too narrow.", "With spin–orbit coupling a gap in r²SCAN+U+rVV10 is usually too narrow, so it needn't be nearer the real one than the gap without.", "r²SCAN+U+rVV10 can choose the wrong magnetic order, or give one to a crystal that really has none.", "With a U, an order of the d orbitals can distort a crystal far more than it really does."], "caution": "The crystal's structure or ground state is in some doubt; see the notes after the results.", "values": {"is_altermagnet": false, "largest_spin_moment_within_a_sphere_μB": 3.63, "best_other_order_less_best_altermagnet_meV_per_magnetic_atom": -1.3}, "structure": {"cell": {"a": 8.067, "b": 14.073, "c": 6.804, "beta": 90.55}, "sites": [["Cs", "4e", 0, 0.3313, 0.25], ["Fe", "4a", 0, 0, 0], ["I", "4e", 0, 0.8356, 0.25], ["I", "8f", 0.246, 0.0809, 0.2618]], "relaxed_in": "r²SCAN+U+rVV10 (U = 2.5 eV on Fe)", "starting_structure": "a calculated one from the Materials Cloud three-dimensional crystals database, as copied in the data set Massive Atomic Diversity"}, "ground_state": {"method": "r²SCAN+U+rVV10", "program": "dft", "energy_above_hull_meV_per_atom": 0, "magnetic_order": "antiferromagnetic"}, "notes_on_the_results": {"notes": ["In the calculated order, spins are opposed in all of the Fe–Fe pairs at 3.40 Å. The real crystal's pattern can be another.", "It isn't an altermagnet, since a translation takes one spin's atoms to the other's, which makes the two spins' bands the same at every k-point. Of the orders that were searched, the best altermagnet lies 1.3 meV per Fe higher. That compares the best order of each sort on the structure and k-points of the search's rougher runs, and so leaves out what each gains by relaxing. The two oppose about the same shares of the near pairs of spins, so a list of orders by those shares may show them as one.", "The remaining notes are on the crystal's structure and ground state.", "The crystal's relaxation began in space group P6_3/mmc with 10 atoms in the primitive cell, and didn't keep that symmetry.", "The ground state's band edges weren't searched for again with spin–orbit coupling, so its gap with that may be too wide."]}}